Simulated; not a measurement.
{"formula": "ZnTe5", "space_group": "Cmmm", "property": "orbital make-up of the electronic states", "method": {"name": "r²SCAN+rVV10, with Löwdin's projections of the states", "program": "our DFT code", "known_error": "In our tests on 61 crystals, our DFT code and VASP agreed within 0.05 eV on a centre and 1 point on a share nine times in ten, but another choice of orbitals often changes a share by 10 to 60% of itself, and typically moves a centre by 0.1 eV, or by 0.3 for an early metal's d and 0.7 for a metal's p."}, "notes": ["Our DFT code projects the states on free atoms' orbitals, made orthogonal by Löwdin's method, and our own script averages over energy, so counts and shares are approximate.", "A shell's centre is the mean energy of the middle 80% of its filled states, over all its element's atoms, and its marks are the means around their 10% and 90% points. Its count includes its share of the bonds, so a formally empty shell has one too.", "In our tests against measurement (in arXiv:1505.05245 and arXiv:2007.11150), r²SCAN put the d states of Zn and Cd 1.6 to 3.2 eV too high.", "Energies are from the Fermi level, and states are counted down to −17 eV. A shell may have gaps between its marks, so its centre is a mean and needn't be a level. Weight in a distant band can pull a mark far out, and the centre too.", "Densities of states are of both spins, and are converged to about 5%, except beside narrow peaks and in dips. Those at the Fermi level are averaged over about 0.1 eV, so beside a steep edge they take in its tail.", "The rest of the states lies in shells that aren't named, such as most elements' outer s, or in no orbital, as between the atoms. Most metals' empty p shells aren't projected on, so their neighbours' counts and shares take in part of that weight.", "These states are calculated without spin–orbit coupling, which would split Te 5p."], "structure": {"cell": {"a": 4.136, "b": 14.205, "c": 6.08}, "sites": [["Zn", "2a", 0, 0, 0], ["Te", "2d", 0, 0, 0.5], ["Te", "4i", 0, 0.3635, 0], ["Te", "4j", 0, 0.3463, 0.5]], "relaxed_in": "r²SCAN+rVV10", "starting_structure": "a calculated one from the Alexandria database"}, "values": {"filled_shells": {"Zn 3d": {"electrons_per_atom": 10.0, "centre_eV": -7.17, "lower_mark_eV": -7.3, "upper_mark_eV": -7.1}, "Te 5s": {"electrons_per_atom": 1.9, "centre_eV": -11.43, "lower_mark_eV": -13.4, "upper_mark_eV": -6.8}, "Te 5p": {"electrons_per_atom": 4.2, "centre_eV": -3.14, "lower_mark_eV": -6.5, "upper_mark_eV": -0.8}}, "states_at_the_fermi_level_per_eV_per_atom": 0.37, "mean_states_per_eV_per_atom_in_ranges_from_the_fermi_level": {"−1.5 to 0 eV": 0.58, "−0.3 to 0 eV": 0.4, "0 to 0.3 eV": 0.37, "0 to 1.5 eV": 0.38}, "shares_at_the_fermi_level_percent": {"Te 5p": 91, "Te 5s": 3, "Zn 3d": 1, "the rest": 5}, "states_at_the_fermi_level_per_eV_per_atom_of_its_element": {"Zn 3d": 0.021, "Te 5s": 0.013, "Te 5p": 0.41}}, "ground_state": {"method": "r²SCAN+rVV10", "program": "our DFT code", "energy_above_hull_meV_per_atom": 131, "magnetic_order": "none"}, "notes_on_the_results": {"notes": ["Within 1.5 eV of the Fermi level the density of states, per eV and atom and averaged over about 0.1 eV, is highest (0.74) at −1.10 eV. Within 1.5 eV of the Fermi level it is lowest (0.34) at +1.25 eV."]}, "run_times": {"this_property": ["Our DFT code, r²SCAN+rVV10 single point with density of states (6 atoms, 486 k-points, 3,179-point k-mesh for the density of states): 40 s on 16 vCPUs (Intel Xeon)."]}}